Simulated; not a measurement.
{"formula": "Pd5Cu6Zn", "space_group": "Immm", "property": "relaxed structure and formation energy", "method": {"name": "r²SCAN", "program": "dft", "known_error": "On alloys and other crystals with few anions or none in our tests, it missed measured formation enthalpies by 0.05 eV per atom and volumes by 1.5% on average. Its competing phases and elements may have used any of our builds. Put on one zero, their energies agreed within 0.13 meV per atom in nine of ten, but about one magnetic run in fifty ended in another state."}, "notes": ["A learned potential took the relaxation's first steps, and DFT finished it. No distortion of lower symmetry was looked for, except any that an order of spins or orbitals brings, so the crystal may be unstable against one.", "The hull is built from a list of measured and predicted phases of these elements, in the same method. Most of those were relaxed by a learned potential and then loosely by DFT, which in a few left the potential's cell as it was.", "In our tests the cohesive energies of 22 transition metals missed by 0.4 eV per atom on average, and a compound carries its elements' errors in proportion.", "The states at the Fermi level are averaged over about 0.1 eV.", "A label such as Pd1 counts that element's sites, in the structure's order.", "The formation energy is relative to fcc Pd (ferromagnetic in r²SCAN, unlike the real metal; the moments lower that metal by about 10 meV per Pd atom), fcc Cu and hcp Zn.", "Our list of phases has no other structure of this formula, so none was compared."], "structure": {"cell": {"a": 3.862, "b": 7.059, "c": 11.559}, "sites": [["Pd", "2a", 0, 0, 0], ["Pd", "4i", 0, 0, 0.3436], ["Pd", "4j", 0.5, 0, 0.1708], ["Cu", "4h", 0, 0.2571, 0.5], ["Cu", "8l", 0, 0.2472, 0.1669], ["Zn", "2d", 0.5, 0, 0.5]], "relaxed_in": "r²SCAN", "before_relaxation": {"source": "a calculated one from the Alexandria database", "space_group": "Immm", "cell": {"a": 3.906, "b": 7.238, "c": 11.587}, "sites": [["Pd", "2a", 0, 0, 0], ["Pd", "4i", 0, 0, 0.3441], ["Pd", "4j", 0.5, 0, 0.1708], ["Cu", "4h", 0, 0.2581, 0.5], ["Cu", "8l", 0, 0.2469, 0.1674], ["Zn", "2d", 0.5, 0, 0.5]]}}, "values": {"formation_energy_eV_per_atom": -0.173, "energy_above_hull_meV_per_atom": 52, "cohesive_energy_eV_per_atom": 3.95, "band_gap_eV": 0.0, "states_at_fermi_level_per_eV_per_atom": 0.31, "unenhanced_sommerfeld_coefficient_mJ_per_K2_per_mol_of_atoms": 0.72, "density_g_per_cm3": 10.32, "volume_Å3_per_atom": 13.13, "magnetic_order": "none", "dimensions_of_bonding": 3, "is_polar": false, "nearest_neighbours_Å": {"Pd–Cu": 2.56, "Cu–Zn": 2.63}, "neighbours": {"Pd1": "8 Cu (4 at 2.58 and 4 at 2.60 Å) and 4 Pd at 2.76 Å [cuboctahedron]", "Pd2": "8 Cu (2 at 2.56, 4 at 2.63 and 2 at 2.69 Å), 2 Zn at 2.64 Å and 2 Pd at 2.78 Å [cuboctahedron]", "Pd3": "8 Cu (2 at 2.59, 4 at 2.60 and 2 at 2.61 Å) and 4 Pd (2 at 2.76 and 2 at 2.78 Å) [cuboctahedron]", "Cu1": "6 Pd (2 at 2.56, 2 at 2.58 and 2 at 2.61 Å), 2 Zn at 2.65 Å and 4 Cu at 2.73 Å [cuboctahedron]", "Cu2": "7 Pd at 2.59 to 2.69 Å, 1 Zn at 2.63 Å and 4 Cu (2 at 2.72 and 2 at 2.73 Å) [cuboctahedron]", "Zn": "8 Cu (4 at 2.63 and 4 at 2.65 Å) and 4 Pd at 2.64 Å [cuboctahedron]"}, "shortest_distances_of_other_pairs_Å": {"Zn–Zn": 3.86}, "lowest_mixture_of_other_formulas": [{"formula": "Pd4Cu3Zn", "space_group": "I4/mmm", "share_of_atoms": 0.667, "formation_energy_eV_per_atom": -0.286, "structure_is_from": "Alexandria"}, {"formula": "PdCu3", "space_group": "P4/mmm", "share_of_atoms": 0.333, "formation_energy_eV_per_atom": -0.102, "structure_is_from": "the Materials Project"}], "energy_above_that_mixture_meV_per_atom": 52}, "notes_on_the_results": {"notes": ["No lower state came from starting with parallel spins."]}, "run_times": {"relaxation_and_ground_state": ["The learned potential PET-MAD, first guess at the structure, which DFT may not use (12 atoms): 9 s on 4 vCPUs (AMD EPYC).", "r²SCAN single point, 5 runs (12 atoms): from 17 s (225 k-points, light settings) to 61 s (540 k-points) on 4 vCPUs (Intel Xeon), summing to 2.9 min.", "r²SCAN relaxation, 2 runs (12 atoms): 20 s (288 k-points, 7 steps) and 32 s (540 k-points, 6 steps) on 16 vCPUs (Intel Xeon).", "r²SCAN single point with band energies (12 atoms, 300 k-points, bands at 233 k-points): 27 s on 16 vCPUs (Intel Xeon).", "Together these used 33 vCPU-minutes."]}}